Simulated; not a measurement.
{"formula": "Li2CeS3", "space_group": "C2/m", "property": "spin–orbit splittings at the band edges", "method": {"name": "r²SCAN with spin–orbit coupling", "program": "dft", "known_error": "In our tests on 11 semiconductors with no atom heavier than tellurium, r²SCAN's split-off energies were typically 5% under the measured ones (in Carrier and Wei, arXiv:cond-mat/0403409), while its gaps are usually too narrow, and its spin splittings have had only one test against measurement (Sakano et al., arXiv:1205.3005)."}, "notes": ["The bands, and so the gap, were made self-consistent with spin–orbit coupling, with no atom moved.", "The crystal has an inversion, which with time reversal keeps every level twofold, so no band's spins are split.", "Coordinates of k are in the reciprocal axes of the conventional cell.", "The remaining notes are on the crystal's structure and ground state.", "r²SCAN leaves the 4f electron of trivalent Ce at the Fermi level, which can make an insulator a metal. A partly filled 4f shell has several states in r²SCAN, and a calculation can end in one that is up to 0.1 eV per atom above the lowest.", "The gap in r²SCAN is typically 20 to 30% too narrow, by our tests."], "caution": "The crystal's structure or ground state is in some doubt; see the notes after the results.", "values": {"r²SCAN_gap_without_the_coupling_eV": 1.42, "r²SCAN_gap_with_the_coupling_eV": 1.34, "valence_top_at": "near k = (0.59, 0.52, −0.37)", "conduction_bottom_at": "near k = (0.03, 0.25, −0.5)", "valence_spin_splitting_meV": 0, "valence_spin_splitting_coefficient_α_eV_Å": 0, "conduction_spin_splitting_meV": 0, "conduction_spin_splitting_coefficient_α_eV_Å": 0}, "structure": {"cell": {"a": 6.8, "b": 11.753, "c": 6.506, "beta": 110.47}, "sites": [["Li", "2a", 0, 0, 0], ["Li", "2d", 0, 0.5, 0.5], ["Li", "4g", 0, 0.3358, 0], ["Ce", "4h", 0, 0.1668, 0.5], ["S", "4i", 0.2437, 0, 0.7534], ["S", "8j", 0.247, 0.1696, 0.2514]], "relaxed_in": "r²SCAN", "starting_structure": "a guess, made by putting other elements into another crystal's structure, and relaxing or resizing it with learned potentials"}, "ground_state": {"method": "r²SCAN", "program": "dft", "energy_above_hull_meV_per_atom": 18, "magnetic_order": "none"}, "notes_on_the_results": {"notes": ["Without the coupling, neither edge is a threefold level that lies clear of the other bands, so no split-off energy is given.", "The remaining notes are on the crystal's structure and ground state.", "Its Ce comes out tetravalent, with no moment, which is doubtful in a compound without N, O, F or Cl: in our tests Ce was trivalent in all 30 such compounds that had a gap and a measured structure, though most of their formulas ask for that. So the real crystal, if it exists, may have moments on Ce, and then a narrower gap or none, whatever the method's usual error."]}, "run_times": {"this_property": ["r²SCAN+SOC single point with band energies (12 atoms, 36 k-points, with a search for the band edges over many further k-points): 18 s on 16 vCPUs (Intel Xeon)."]}}